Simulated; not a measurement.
{"formula": "Tl3ThBr7", "space_group": "Cm", "property": "core-level shift in X-ray photoemission", "of": {"line": "Tl 4f", "reference": "thallium, in space group 194"}, "method": {"name": "r²SCAN without spin–orbit coupling, with a core electron taken out of one atom in a supercell of 44 atoms, and the valence electrons relaxed (ΔSCF). Our own script subtracts the reference crystal's result", "program": "VASP 6.6.1, with our DFT code and pydefect 0.10.1 for a charged supercell's images", "known_error": "Our only tests on halides were five lines of Cl, Br and I, whose shifts lay from 0.3 eV below rough measured ones to 1.7 above them, and in oxides with a gap most shifts were about 1 eV too high."}, "notes": ["The hole leaves the supercell charged. The screening part includes a correction of +0.43 eV for its periodic images, with the electrons' permittivity of 4.0 to 4.2 that our DFT code gives in r²SCAN.", "Counted from the valence band's top, as the known error's measurements of such crystals are too, a shift tells as much of that top as of the atom's charge. Counted from the Fermi level, as most spectra are, the line would lie higher by up to that top's real distance from the conduction band. The top is r²SCAN's, whose error differs between kinds of state, so a small shift between two crystals with unlike tops may be the functional's.", "The sites of Tl are numbered as the structure lists them, and a value without a site is the mean over its atoms.", "A positive shift is a higher binding energy than the reference's. The initial-state part is from the level's depth in the ground state, and the screening part is positive where the hole is screened less well than in the reference. Satellites, vibrations and surfaces are left out.", "The level's depth is from the crystal's own cell, and the screening part from two runs of the supercell with the same settings, with the hole and without. There the hole's atom is a species of its own, and the others may have softer PAW files.", "The reference was calculated at its measured structure.", "The remaining notes are on the crystal's structure and ground state.", "Without spin–orbit coupling, the gap in r²SCAN+rVV10 of a halide of Tl or Pb is typically about 10% too narrow.", "With spin–orbit coupling a gap in r²SCAN+rVV10 is usually too narrow, so it needn't be nearer the real one than the gap without."], "caution": "The crystal's structure or ground state is in some doubt; see the notes after the results.", "values": {"binding_energy_from_the_valence_band_top_eV": 117.26, "binding_energy_shift_eV": -0.54, "initial_state_part_eV": -2.2, "screening_part_eV": 1.65, "binding_energy_from_the_valence_band_top_by_site_eV": {"Tl1": 117.14, "Tl2": 117.31}, "binding_energy_shift_by_site_eV": {"Tl1": -0.66, "Tl2": -0.49}, "initial_state_part_by_site_eV": {"Tl1": -2.3, "Tl2": -2.14}, "screening_part_by_site_eV": {"Tl1": 1.65, "Tl2": 1.65}, "counted_from": "the valence band's top", "reference_counted_from": "the Fermi level"}, "structure": {"cell": {"a": 11.266, "b": 9.731, "c": 8.947, "beta": 126.73}, "sites": [["Tl", "2a", 0, 0, 0], ["Tl", "4b", -0.008, 0.2962, 0.3848], ["Th", "2a", 0.4311, 0, 0.828], ["Br", "2a", 0.1172, 0, 0.471], ["Br", "2a", 0.2725, 0, -0.0172], ["Br", "2a", 0.6454, 0, 0.754], ["Br", "4b", 0.1308, 0.3172, 0.1431], ["Br", "4b", 0.3751, 0.2724, 0.6589]], "relaxed_in": "r²SCAN+rVV10", "starting_structure": "a calculated one from the Alexandria database"}, "ground_state": {"method": "r²SCAN+rVV10", "program": "our DFT code", "energy_above_hull_meV_per_atom": 48, "magnetic_order": "none"}, "notes_on_the_results": {"notes": ["The remaining notes are on the crystal's structure and ground state.", "The crystal's relaxation moved far from the starting structure."]}, "run_times": {"this_property": ["Our DFT code, r²SCAN DFPT permittivity and Born charges with their ground state (11 atoms, 24 k-points, further k-points of its own for the field's response): 45 s on 16 vCPUs (Intel Xeon).", "pydefect, image-charge correction: 2 s on 4 vCPUs (AMD EPYC).", "Its runs, timed or not, include those on its reference."]}}